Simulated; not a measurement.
{"formula": "Pt14AuIn", "space_group": "Amm2", "property": "Bader charges", "method": {"name": "r²SCAN, with Bader's analysis of the density", "program": "our DFT code", "known_error": "In our tests on over 100 crystals, our DFT code's and VASP's mean charges of an element differed by 0.01 e in the median, and by about 0.3 e at most, in perchlorates, where our DFT code's match a calculation with all the electrons."}, "notes": ["Sites are numbered by element in the order of the structure's list, and are given only where an element's atoms differ by 0.05 e or more.", "A Bader charge is not an oxidation state: in a salt it's usually smaller, and in an alloy it also counts how the atoms share the space.", "Our own script averages the atoms' charges, and gives any maximum of the density on a bond between two like atoms of a non-metal or metalloid to those atoms.", "Electrons between the atoms, as in an electride, count as an atom's unless the density has a maximum there.", "The values leave out spin–orbit coupling."], "values": {"mean_charges_e": {"Pt": -0.08, "Au": -0.09, "In": 1.15}, "charges_of_unlike_sites_e": {"Pt1": 0.0, "Pt2": -0.02, "Pt3": -0.01, "Pt4": -0.1, "Pt5": -0.02, "Pt6": -0.21, "Pt7": -0.09}, "mean_basin_volumes_Å3": {"Pt": 15.9, "Au": 16.0, "In": 12.5}}, "structure": {"cell": {"a": 9.347, "b": 5.557, "c": 9.657}, "sites": [["Pt", "2a", 0, 0, 0], ["Pt", "2a", 0, 0, 0.5002], ["Pt", "4c", 0.2489, 0, 0.1603], ["Pt", "4c", 0.2509, 0, 0.6606], ["Pt", "4d", 0, 0.2499, 0.7498], ["Pt", "4e", 0.5, 0.2493, 0.0712], ["Pt", "8f", 0.2481, 0.2499, 0.9117], ["Au", "2b", 0.5, 0, 0.3215], ["In", "2b", 0.5, 0, 0.823]], "relaxed_in": "r²SCAN", "starting_structure": "a calculated one from the Alexandria database"}, "ground_state": {"method": "r²SCAN", "program": "our DFT code", "energy_above_hull_meV_per_atom": 54, "magnetic_order": "none"}, "run_times": {"this_property": ["Our DFT code, r²SCAN single point with Bader charges (16 atoms, 864 k-points): 68 s on 16 vCPUs (Intel Xeon)."]}}